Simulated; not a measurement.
{"formula": "Rb2CuMnSe4", "space_group": "Fddd", "property": "magnetic ground state among collinear orders", "method": {"name": "r²SCAN+rVV10", "program": "dft", "known_error": "On insulators without a U in our tests, it told rightly whether a magnet has a net moment or is an antiferromagnet in 124 of 135, missed measured ordered moments by 0.4 μB on average, and gave an order to 9 of 22 that really have none. Its competing phases and elements may have used any of our builds. Put on one zero, their energies agreed within 0.13 meV per atom in nine of ten, but about one magnetic run in fifty ended in another state."}, "notes": ["The moments are spins alone, and a site's is that within a sphere whose radius is about 0.4 of its atom's shortest bond."], "caution": "Some of these results are doubtful; see the notes after them.", "structure": {"origin_choice": 2, "cell": {"a": 5.772, "b": 13.309, "c": 23.503}, "sites": [["Rb", "16g", 0.125, 0.125, 0.4436], ["Cu", "8a", 0.125, 0.125, 0.125], ["Mn", "8b", 0.125, 0.125, 0.625], ["Se", "32h", 0.1099, 0.2784, 0.9308]], "relaxed_in": "r²SCAN+rVV10", "starting_structure": "a calculated one from the Alexandria database"}, "values": {"magnetic_order": "ferromagnetic", "kind_of_order_is_decided_in_this_method": false, "net_moment_μB_per_formula_unit": 2.0, "magnetisation_T": 0.1, "site_moments_μB": {"Cu": -0.15, "Mn": 2.54, "Se": -0.09}, "list_of_orders": [{"order": "parallel spins", "energy_meV_per_magnetic_atom": 0}, {"order": "spins opposed in none of the Mn–Mn pairs at 5.77 Å, half at 6.90 Å and none at 7.25 Å", "energy_meV_per_magnetic_atom": 1.0}, {"order": "spins opposed in none of the Mn–Mn pairs at 5.77 Å, all at 6.90 Å and none at 7.25 Å", "energy_meV_per_magnetic_atom": 1.5}, {"order": "spins opposed in none of the Mn–Mn pairs at 5.77 Å, half at 6.90 Å and all at 7.25 Å", "energy_meV_per_magnetic_atom": 4.3}, {"order": "spins opposed in all of the Mn–Mn pairs at 5.77 Å, 3/4 at 6.90 Å and half at 7.25 Å", "energy_meV_per_magnetic_atom": 18.1}]}, "ground_state": {"method": "r²SCAN+rVV10", "program": "dft", "energy_above_hull_meV_per_atom": 59}, "notes_on_the_results": {"notes": ["By their coarse meshes of k-points, the list's energies can be several meV off.", "The magnetic order is undecided, since the lowest states are too close to rank with confidence. One of them has opposed spins and no net moment, and the values are for another.", "This is the lowest state found from 12 collinear starts. The list's distances and energies, per Mn, are from rougher runs with fewer k-points, on the structure relaxed from parallel spins. With the full k-points, and relaxed only where that promised a gain, the best other state lies 0.7 meV per Mn higher. The gap depends on the order: in r²SCAN+rVV10 and on the same k-points, another state, with opposed spins and no net moment, has a gap that is 0.11 eV wider. The list leaves out further states, from +18.1 up.", "Calculated moments can open a gap as narrow as this crystal's in one that is really a metal, as r²SCAN's do in TaSe₂, though a real gap may also be wider."]}}